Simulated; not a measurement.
{"formula": "MgNiIrAl", "space_group": "F-43m", "property": "orbital make-up of the electronic states", "method": {"name": "r²SCAN, with Löwdin's projections of the states", "program": "our DFT code", "known_error": "In our tests on 61 crystals, our DFT code and VASP agreed within 0.05 eV on a centre and 1 point on a share nine times in ten, but another choice of orbitals often changes a share by 10 to 60% of itself, and typically moves a centre by 0.1 eV, or by 0.3 for an early metal's d and 0.7 for a metal's p."}, "notes": ["Our DFT code projects the states on free atoms' orbitals, made orthogonal by Löwdin's method, and our own script averages over energy, so counts and shares are approximate.", "A shell's centre is the mean energy of the middle 80% of its filled states, over all its element's atoms, and its marks are the means around their 10% and 90% points. Its count includes its share of the bonds, so a formally empty shell has one too.", "Energies are from the Fermi level, and states are counted down to −12 eV, or −17 for Al 3p. A shell may have gaps between its marks, so its centre is a mean and needn't be a level. Weight in a distant band can pull a mark far out, and the centre too.", "Densities of states are of both spins, and are converged to about 5%, except beside narrow peaks and in dips. Those at the Fermi level are averaged over about 0.1 eV, so beside a steep edge they take in its tail.", "The rest of the states lies in shells that aren't named, such as most elements' outer s, or in no orbital, as between the atoms. Most metals' empty p shells aren't projected on, so their neighbours' counts and shares take in part of that weight.", "These states are calculated without spin–orbit coupling, which would split Ir 5d."], "caution": "The crystal's structure or ground state is in some doubt; see the notes after the results.", "values": {"filled_shells": {"Ni 3d": {"electrons_per_atom": 9.0, "centre_eV": -2.17, "lower_mark_eV": -3.8, "upper_mark_eV": -1.3}, "Ir 5d": {"electrons_per_atom": 8.5, "centre_eV": -3.12, "lower_mark_eV": -5.0, "upper_mark_eV": -1.4}, "Al 3p": {"electrons_per_atom": 2.6, "centre_eV": -4.11, "lower_mark_eV": -6.9, "upper_mark_eV": -1.3}}, "states_at_the_fermi_level_per_eV_per_atom": 0.37, "mean_states_per_eV_per_atom_in_ranges_from_the_fermi_level": {"−1.5 to 0 eV": 0.45, "−0.3 to 0 eV": 0.25, "0 to 0.3 eV": 0.37, "0 to 1.5 eV": 0.37}, "shares_at_the_fermi_level_percent": {"Ni 3d": 39, "Ir 5d": 27, "Al 3p": 17, "the rest": 18}, "states_at_the_fermi_level_per_eV_per_atom_of_its_element": {"Ni 3d": 0.57, "Ir 5d": 0.39, "Al 3p": 0.25}}, "structure": {"cell": {"a": 5.975}, "sites": [["Mg", "4a", 0, 0, 0], ["Ni", "4c", 0.25, 0.25, 0.25], ["Ir", "4d", 0.75, 0.75, 0.75], ["Al", "4b", 0.5, 0.5, 0.5]], "relaxed_in": "r²SCAN", "starting_structure": "a calculated one from the Alexandria database"}, "ground_state": {"method": "r²SCAN", "program": "our DFT code", "energy_above_hull_meV_per_atom": 21, "magnetic_order": "antiferromagnetic", "kind_of_order_is_decided_in_this_method": false}, "notes_on_the_results": {"notes": ["Within 1.5 eV of the Fermi level the density of states, per eV and atom and averaged over about 0.1 eV, is highest (1.68) at the lower end of that range. Within 1.5 eV of the Fermi level it is lowest (0.20) at −0.45 eV.", "The remaining notes are on the crystal's structure and ground state.", "The magnetic order is undecided, since the lowest states are too close to rank with confidence. Only some starts reach its moments, and DFT often gives such a metal moments that the real one lacks, so this one's may not be real.", "In its magnetic order, a distortion strains the crystal by up to 0.3%, which is averaged out in the structure that is given."]}, "run_times": {"this_property": ["Our DFT code, r²SCAN single point with density of states, 2 runs (8 atoms, 2,816-point k-mesh for the density of states, spin-polarised): 53 s (486 k-points) and 93 s (1,521 k-points) on 16 vCPUs (AMD EPYC)."]}}